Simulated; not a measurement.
{"material": "Hf0.5Zr0.5O2 with Ti on 6.25% of the cation sites, as a (111) film at +2% biaxial strain", "wanted": "its permittivity, stiffness and piezoelectric constants", "series": ["Hf0.5Zr0.5O2 with 2 X on cation sites, in a cell of 32 formula units, as a (111) film at +2% strain: the element X changes", "Hf0.5Zr0.5O2 with 2 Ti on cation sites, in a cell of 32 formula units, as a (111) film: the strain changes", "Fluorite oxides with 2 Ti on cation sites, in a cell of 32 formula units, as a (111) film at +2% strain: the host changes", "Hf0.5Zr0.5O2 with n Ti on cation sites, in a cell of 32 formula units, as a (111) film at +2% strain: the number n changes"], "method": "Plane-wave PAW DFT in our DFT code, at 0 K, in a neutral periodic cell of 32 formula units, Hf15Zr15Ti2O64, with a smooth cutoff centred at 570 eV (510 in HSE06). Structures were searched with the learned potential PET-MAD, and relaxed on the forces of r²SCAN+rVV10. The cations are in one fixed quasi-random arrangement. The search for the tetragonal phase leans against forms in which Hf and Zr lose their eighth bond, so such a form can lie lower. The film is a bulk cell with no surfaces, whose plane is held at this strain from the same composition's stress-free polar phase (positive is tensile). It can stretch and shear out of that plane. The other phases are clamped to that plane, each in the lowest of the orientations that fit it best. One that wasn't found may last in an orientation that fits less well. Values in r²SCAN, PBEsol and LDA are each relaxed again in that functional, on its own lattice. Gaps are between the last filled and the first empty level on four k-points that include Γ, after a search for lower electronic states, and HSE06's are on the r²SCAN+rVV10 structures. Optical permittivities and Born charges are by perturbation theory, on k-points that our DFT code refines. The ions' harmonic response, the stiffness and the Berry phases are by finite differences on the k-point (¼, ¼, ¼).", "definitions": "Permittivities are relative and at fixed strain, stiffnesses are at fixed field, and piezoelectric constants are the proper ones. All are those of one domain, with no part from moving walls, hopping defects or a change of phase. Axes 1, 2 and 3 are x, y and z, which lie along or near each cell's a, b and c. In the polar phase a is the long axis, and c points along the polarisation as counted from the fluorite structure. The tetragonal phase has a cell like the fluorite's, and its fourfold axis is that of its largest shift, which is usually a. d33f is along the normal of the film, with the plane across it clamped. A mean is a third of the trace. Stiffnesses are the slopes of the stress in the strained state, and C13 is that of σ3. The effective polar frequency is that at which one vibration with all the Born charges' strength would give the ions' part of the permittivity. The shifts are means along axis 3, for a field or a strain along it, and linearity is tested only there. Coordinations are Hoppe's effective ones.", "known_errors": ["Mean errors of r²SCAN+rVV10 against measurements at room temperature, with marks that were set beforehand: monoclinic and polar fluorites' static permittivity, 17% on 4 values (mark 25%); bulk yttria-stabilised zirconia's static permittivity, 21% on 4 values (mark 20%) and 44% on 1 change with doping, which misses; doped tetragonal and cubic films' static permittivity, 41% on 6 values (mark 25%), which misses; yttria-stabilised zirconia's optical permittivity, 9% on 1 value (mark 10%).", "For HfO2 and its alloys alone, the sizes were off by these amounts: static permittivity −31 to +145% (8 values).", "For ZrO2 and its alloys alone, the sizes were off by these amounts: static permittivity −11 to +27% (6 values); optical permittivity +9% (1 value).", "Laboratories differ by up to about half on these permittivities. Stiffnesses, piezoelectric constants, strained films and uncompensated vacancies weren't checked against measurements.", "Against denser k-meshes, in one or two doped cells, the semilocal permittivities, stiffnesses and e33 moved by 0.2% at most, and the shears' e by under 2%, but the one k-point splits tetragonal HfO2's two equal principal values by up to 6%.", "In 16 polar cells VASP, along our DFT code's patterns of shifts, differed on average by 2.9% in the ions' part of ε33, 3.7% in e33 and 0.6% in C33.", "In 3 doped hafnias, the standard deviation between two or three quasi-random arrangements was 0 to 2% in the monoclinic phase's mean static permittivity, 1 to 5% in the polar one's, 18 to 39% in the tetragonal one's and 7 to 43% in e33.", "In 5 doped zirconias, the standard deviation between two or three quasi-random arrangements was 0 to 1% in the monoclinic phase's mean static permittivity, 1 to 10% in the polar one's, 2 to 7% in the tetragonal one's and 3 to 32% in e33."], "doubts": ["Some of these results are doubtful; see the notes after them."], "phases": {"polar orthorhombic (Pca2₁)": {"mean_static_permittivity": {"r²SCAN+rVV10": 27.9, "r²SCAN": 29.4, "PBEsol": 29.7, "LDA": 27.8}, "static_permittivity_normal_to_the_film": {"r²SCAN+rVV10": 26.4, "r²SCAN": 28.0, "PBEsol": 27.8, "LDA": 25.8}, "static_permittivity_11_22_33": {"r²SCAN+rVV10": [22.6, 30.2, 30.9], "r²SCAN": [22.7, 32.2, 33.3], "PBEsol": [24.6, 32.5, 32.0], "LDA": [23.3, 30.7, 29.5]}, "mean_optical_permittivity": {"r²SCAN+rVV10": 4.98, "r²SCAN": 4.94, "PBEsol": 5.43, "LDA": 5.45}, "e33_C_per_m2": {"r²SCAN+rVV10": -1.91, "r²SCAN": -2.07, "PBEsol": -1.78, "LDA": -1.96}, "e31_C_per_m2": {"r²SCAN+rVV10": -3.48, "r²SCAN": -4.22, "PBEsol": -3.29, "LDA": -2.87}, "e32_C_per_m2": {"r²SCAN+rVV10": -2.3, "r²SCAN": -2.42, "PBEsol": -2.21, "LDA": -2.23}, "e15_C_per_m2": {"r²SCAN+rVV10": -0.64, "r²SCAN": -0.81, "PBEsol": -0.65, "LDA": -0.54}, "e24_C_per_m2": {"r²SCAN+rVV10": 0.62, "r²SCAN": 0.58, "PBEsol": 0.67, "LDA": 0.7}, "d33f_pm_per_V": {"r²SCAN+rVV10": -1.45, "r²SCAN": -2.0, "PBEsol": -1.01, "LDA": -0.43}, "C11_C22_C33_GPa": {"r²SCAN+rVV10": [244, 366, 367], "r²SCAN": [186, 359, 360], "PBEsol": [243, 350, 353], "LDA": [294, 370, 368]}, "C23_C13_C12_GPa": {"r²SCAN+rVV10": [107, 54, 79], "r²SCAN": [104, 33, 60], "PBEsol": [105, 59, 81], "LDA": [111, 76, 100]}, "C44_C55_C66_GPa": {"r²SCAN+rVV10": [82, 57, 106], "r²SCAN": [80, 39, 96], "PBEsol": [76, 53, 100], "LDA": [81, 64, 115]}, "gap_eV": {"r²SCAN+rVV10": 3.4, "r²SCAN": 3.44, "PBEsol": 3.0, "LDA": 2.99, "HSE06": 4.68}, "lattice_constants_A": {"r²SCAN+rVV10": [5.306, 5.056, 5.078], "r²SCAN": [5.331, 5.067, 5.093], "PBEsol": [5.295, 5.051, 5.07], "LDA": [5.239, 5.015, 5.026]}, "what_explains_them_in_r²SCAN+rVV10": {"angles_deg": [91.5, 91.2, 91.2], "volume_per_cation_site_A3": 34.03, "density_g_per_cm3": 7.876, "by_element": {"Ti": {"coordination": 5.5, "bond_A": 1.985, "bader_charge_e": 2.36, "mean_born_charge_e": 5.3, "shift_against_O_pm_per_MV_per_cm": 1.31, "shift_against_O_pm_per_percent_of_strain": -1.84}, "Hf": {"coordination": 6.5, "bond_A": 2.133, "bader_charge_e": 2.73, "mean_born_charge_e": 5.28, "shift_against_O_pm_per_MV_per_cm": 1.01, "shift_against_O_pm_per_percent_of_strain": -1.29}, "Zr": {"coordination": 6.6, "bond_A": 2.149, "bader_charge_e": 2.69, "mean_born_charge_e": 5.34, "shift_against_O_pm_per_MV_per_cm": 1.07, "shift_against_O_pm_per_percent_of_strain": -1.29}, "O": {"coordination": 3.3, "bond_A": 2.129, "bader_charge_e": -1.35, "mean_born_charge_e": -2.65}}, "mean_stress_in_the_plane_GPa": 5.6, "anions'_mean_polar_shift_A": 0.246, "effective_polar_frequency_per_cm": 277, "ions'_part_of_the_permittivity_33": {"linear": 25.9, "between fields of ±1 MV/cm": 25.9}, "with_the_ions_clamped": {"e33_C_per_m2": 0.61, "C33_GPa": 427}, "ions'_part_of_e33_C_per_m2": {"linear": -2.53, "between strains of ±0.5%": -2.53}}}, "tetragonal (P4₂/nmc)": {"orientation": "It has its fourfold axis at about 55° to the film's normal.", "mean_static_permittivity": {"r²SCAN+rVV10": 45.5, "r²SCAN": 52.6, "PBEsol": 44.0, "LDA": 36.8}, "static_permittivity_normal_to_the_film": {"r²SCAN+rVV10": 31.9, "r²SCAN": 35.0, "PBEsol": 32.7, "LDA": 28.5}, "static_permittivity's_principal_values": {"r²SCAN+rVV10": [18.9, 38.8, 78.9], "r²SCAN": [18.9, 42.3, 96.6], "PBEsol": [20.4, 39.7, 72.0], "LDA": [20.0, 34.0, 56.3]}, "mean_optical_permittivity": {"r²SCAN+rVV10": 4.95, "r²SCAN": 4.92, "PBEsol": 5.4, "LDA": 5.41}, "gap_eV": {"r²SCAN+rVV10": 3.79, "r²SCAN": 3.8, "PBEsol": 3.36, "LDA": 3.22, "HSE06": 5.1}, "lattice_constants_A": {"r²SCAN+rVV10": [5.235, 5.05, 5.103], "r²SCAN": [5.265, 5.06, 5.114], "PBEsol": [5.218, 5.044, 5.099], "LDA": [5.158, 5.009, 5.058]}, "share_of_Hf_and_Zr_with_eight_bonds_of_those_that_vacancies_allow": {"r²SCAN+rVV10": 0.47, "r²SCAN": 0.47, "PBEsol": 0.47, "LDA": 0.47}, "what_explains_them_in_r²SCAN+rVV10": {"angles_deg": [91.3, 91.8, 92.0], "volume_per_cation_site_A3": 33.68, "density_g_per_cm3": 7.959, "by_element": {"Ti": {"coordination": 5.0, "bond_A": 1.934, "bader_charge_e": 2.35, "mean_born_charge_e": 5.23, "shift_against_O_pm_per_MV_per_cm": 1.61}, "Hf": {"coordination": 6.1, "bond_A": 2.108, "bader_charge_e": 2.73, "mean_born_charge_e": 5.28, "shift_against_O_pm_per_MV_per_cm": 2.62}, "Zr": {"coordination": 6.7, "bond_A": 2.152, "bader_charge_e": 2.7, "mean_born_charge_e": 5.37, "shift_against_O_pm_per_MV_per_cm": 2.82}, "O": {"coordination": 3.1, "bond_A": 2.114, "bader_charge_e": -1.35, "mean_born_charge_e": -2.66}}, "mean_stress_in_the_plane_GPa": 1.4, "anions'_mean_tetragonal_shift_along_a_b_c_A": [0.32, 0.0, 0.03], "effective_polar_frequency_per_cm": 209, "ions'_part_of_the_permittivity_33": {"linear": 58.4, "between fields of ±1 MV/cm": 60.5}}}, "monoclinic (P2₁/c)": {"orientation": "It has its long axis (when stress-free) at about 55° to the film's normal, its twofold axis at about 55° to the film's normal and the normal within its obtuse angle.", "mean_static_permittivity": {"r²SCAN+rVV10": 21.3, "r²SCAN": 21.7, "PBEsol": 22.1, "LDA": 20.9}, "static_permittivity_normal_to_the_film": {"r²SCAN+rVV10": 22.2, "r²SCAN": 22.6, "PBEsol": 23.0, "LDA": 21.6}, "static_permittivity's_principal_values": {"r²SCAN+rVV10": [17.3, 22.8, 23.7], "r²SCAN": [17.2, 23.4, 24.5], "PBEsol": [17.6, 23.9, 24.9], "LDA": [17.0, 22.4, 23.4]}, "mean_optical_permittivity": {"r²SCAN+rVV10": 5.0, "r²SCAN": 4.97, "PBEsol": 5.44, "LDA": 5.45}, "gap_eV": {"r²SCAN+rVV10": 3.59, "r²SCAN": 3.57, "PBEsol": 3.21, "LDA": 3.24, "HSE06": 4.87}, "lattice_constants_A": {"r²SCAN+rVV10": [5.103, 5.301, 4.936], "r²SCAN": [5.127, 5.311, 4.951], "PBEsol": [5.095, 5.299, 4.926], "LDA": [5.044, 5.262, 4.885]}, "what_explains_them_in_r²SCAN+rVV10": {"angles_deg": [90.3, 95.4, 90.7], "volume_per_cation_site_A3": 33.23, "density_g_per_cm3": 8.066, "by_element": {"Ti": {"coordination": 6.1, "bond_A": 2.025, "bader_charge_e": 2.35, "mean_born_charge_e": 5.16, "shift_against_O_pm_per_MV_per_cm": 0.94}, "Hf": {"coordination": 6.7, "bond_A": 2.125, "bader_charge_e": 2.72, "mean_born_charge_e": 5.24, "shift_against_O_pm_per_MV_per_cm": 0.58}, "Zr": {"coordination": 6.7, "bond_A": 2.136, "bader_charge_e": 2.68, "mean_born_charge_e": 5.3, "shift_against_O_pm_per_MV_per_cm": 0.6}, "O": {"coordination": 3.4, "bond_A": 2.12, "bader_charge_e": -1.34, "mean_born_charge_e": -2.63}}, "mean_stress_in_the_plane_GPa": -2.0, "effective_polar_frequency_per_cm": 332, "ions'_part_of_the_permittivity_33": {"linear": 17.7, "between fields of ±1 MV/cm": 17.7}}}}, "changes": {"from": "Hf0.5Zr0.5O2 with Ti on 6.25% of the cation sites, as a (111) film at 0% biaxial strain", "the polar phase's static permittivity normal to the film": {"r²SCAN+rVV10": 1.5, "r²SCAN": 2.1, "PBEsol": 1.5, "LDA": 1.3, "methods_agree_on_the_sign": "yes"}, "the polar phase's e33, in C/m²": {"r²SCAN+rVV10": -0.09, "r²SCAN": -0.2, "PBEsol": -0.08, "LDA": -0.24, "methods_agree_on_the_sign": "yes"}, "the polar phase's d33 with its plane clamped, in pm/V": {"r²SCAN+rVV10": 0.56, "r²SCAN": 0.71, "PBEsol": 0.69, "LDA": 0.84, "methods_agree_on_the_sign": "yes"}, "the tetragonal phase's static permittivity normal to the film, with its fourfold axis at about 55° to the film's normal": {"r²SCAN+rVV10": -7.2, "r²SCAN": -0.4, "PBEsol": -8.5, "LDA": -8.8, "methods_agree_on_the_sign": "yes", "note": "In at least one method the other case's tetragonal cell is far from its pure phase."}}, "r²SCAN+rVV10_structure_of_the_polar_phase": {"cell_A": [[10.611, -0.127, -0.145], [-0.085, 10.111, -0.145], [-0.085, -0.127, 10.156]], "fractional_positions": {"Ti": "0.9723 0.9999 0.9951; 0.7768 0.5053 0.7388", "Hf": "0.9836 0.9888 0.5000; 0.0174 0.7599 0.2461; 0.9885 0.4915 0.4988; 0.0125 0.2561 0.7440; 0.7347 0.7596 0.4989; 0.7370 0.2626 0.5073; 0.5128 0.7518 0.7455; 0.5171 0.7540 0.2480; 0.4803 0.4874 0.0037; 0.4838 0.4912 0.5025; 0.5136 0.2574 0.7499; 0.2691 0.9909 0.2520; 0.2347 0.7578 0.0046; 0.2336 0.7585 0.5027; 0.2341 0.2520 0.9992", "Zr": "0.0141 0.7631 0.7539; 0.9806 0.4889 0.9965; 0.0145 0.2544 0.2483; 0.7647 0.9934 0.7507; 0.7674 0.9957 0.2477; 0.7382 0.7539 0.9988; 0.7685 0.4932 0.2541; 0.7310 0.2622 0.9977; 0.4869 0.9877 0.0011; 0.4857 0.9896 0.5023; 0.5170 0.2574 0.2533; 0.2650 0.9931 0.7560; 0.2632 0.4953 0.7518; 0.2646 0.4917 0.2510; 0.2371 0.2549 0.5008", "O": "0.8596 0.8593 0.8719; 0.8854 0.8578 0.6221; 0.8620 0.8570 0.3709; 0.8965 0.8650 0.1180; 0.9301 0.5951 0.8221; 0.8194 0.5925 0.5759; 0.9355 0.5947 0.3277; 0.8202 0.5947 0.0788; 0.8478 0.3688 0.8658; 0.8910 0.3624 0.6229; 0.8644 0.3564 0.3747; 0.8864 0.3545 0.1209; 0.9320 0.0960 0.8332; 0.8231 0.0976 0.5796; 0.9351 0.0917 0.3271; 0.8200 0.0907 0.0681; 0.6103 0.8817 0.8736; 0.6361 0.8929 0.6239; 0.6136 0.8906 0.3752; 0.6415 0.8871 0.1240; 0.6859 0.6416 0.8152; 0.5704 0.6597 0.5701; 0.6828 0.6568 0.3239; 0.5703 0.6546 0.0726; 0.5963 0.3773 0.8894; 0.6449 0.3980 0.6400; 0.6156 0.3924 0.3860; 0.6354 0.3935 0.1319; 0.6780 0.1529 0.8240; 0.5721 0.1613 0.5739; 0.6861 0.1585 0.3278; 0.5729 0.1524 0.0811; 0.3587 0.8562 0.8771; 0.3862 0.8564 0.6280; 0.3624 0.8558 0.3767; 0.3924 0.8575 0.1273; 0.4334 0.5922 0.8271; 0.3210 0.5947 0.5753; 0.4351 0.5906 0.3252; 0.3173 0.5922 0.0761; 0.3519 0.3595 0.8764; 0.3895 0.3595 0.6271; 0.3634 0.3584 0.3767; 0.3861 0.3537 0.1258; 0.4322 0.0944 0.8285; 0.3205 0.0919 0.5761; 0.4349 0.0924 0.3275; 0.3177 0.0895 0.0740; 0.1055 0.8981 0.8884; 0.1346 0.8937 0.6301; 0.1132 0.8920 0.3811; 0.1472 0.8796 0.1369; 0.1792 0.6599 0.8261; 0.0715 0.6575 0.5767; 0.1820 0.6562 0.3264; 0.0694 0.6521 0.0749; 0.1047 0.3890 0.8733; 0.1375 0.3915 0.6235; 0.1133 0.3914 0.3746; 0.1364 0.3821 0.1230; 0.1802 0.1594 0.8191; 0.0701 0.1560 0.5727; 0.1830 0.1563 0.3202; 0.0662 0.1395 0.0689"}}, "notes_on_the_results": {"doubts": ["In every method the tetragonal cell has distorted with the cell's own period, and only 47% of the Hf and Zr that could have eight bonds keep them. That can halve its permittivity."]}, "run_times": ["one phase's search with PET-MAD, and its r²SCAN+rVV10 relaxations in our DFT code, 3 runs (96 atoms): 216 to 412 s each on 4 vCPUs (AMD EPYC).", "one phase's search with PET-MAD, and its r²SCAN+rVV10 relaxations in our DFT code, 3 runs (96 atoms): 200 to 458 s each on 8 vCPUs (AMD EPYC).", "one phase's r²SCAN+rVV10 relaxations in our DFT code as a clamped film, with starts and steps from PET-MAD, 3 runs (96 atoms): 344 to 582 s each on 8 vCPUs (Intel Xeon).", "r²SCAN+rVV10 relaxations and responses to fields and strains, for 3 phases, in our DFT code (96 atoms): 3,232 s on 16 vCPUs (AMD EPYC).", "the phases relaxed again in r²SCAN, in our DFT code, with steps from PET-MAD (96 atoms): 615 s on 8 vCPUs (Intel Xeon).", "r²SCAN relaxations and responses to fields and strains, for 3 phases, in our DFT code (96 atoms): 2,857 s on 16 vCPUs (Intel Xeon 6975P-C).", "the phases relaxed again in PBEsol, in our DFT code, with steps from PET-MAD (96 atoms): 183 s on 8 vCPUs (AMD EPYC 9755).", "PBEsol relaxations and responses to fields and strains, for 3 phases, in our DFT code (96 atoms): 1,102 s on 16 vCPUs (AMD EPYC 9R45).", "the phases relaxed again in LDA, in our DFT code, with steps from PET-MAD (96 atoms): 168 s on 8 vCPUs (Intel Xeon).", "LDA relaxations and responses to fields and strains, for 3 phases, in our DFT code (96 atoms): 5,345 s on 16 vCPUs (Intel Xeon).", "HSE06 single points in our DFT code, with a search for lower electronic states (96 atoms): 1,411 s on 16 vCPUs (Intel Xeon)."]}